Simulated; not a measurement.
{"formula": "Ce2Rh2Ga", "space_group": "P-1", "property": "altermagnetism and spin splitting", "method": {"name": "r²SCAN", "program": "dft", "known_error": "Its classing of a given order agreed with a second analysis for all 137 antiferromagnets in our tests, so it is as sure as the calculated order and structure."}, "notes": ["These values belong to the calculated collinear order, which may well not be the real one, and another order would have others.", "The remaining notes are on the crystal's structure and ground state.", "The crystal's structure is within 0.1 Å of space group C2/m.", "r²SCAN leaves the 4f electron of trivalent Ce at the Fermi level, which can make an insulator a metal. A partly filled 4f shell has several states in r²SCAN, and a calculation can end in one that is up to 0.1 eV per atom above the lowest.", "r²SCAN can give a metal moments that are too large, or that the real one lacks, and can choose the wrong order."], "caution": "The crystal's structure or ground state is in some doubt; see the notes after the results.", "structure": {"cell": {"a": 5.369, "b": 5.387, "c": 7.823, "alpha": 87.48, "beta": 87.24, "gamma": 64.85}, "sites": [["Ce", "2i", 0.1547, 0.1518, 0.5822], ["Ce", "2i", 0.3367, 0.3399, 0.1313], ["Rh", "2i", 0.146, 0.638, 0.7731], ["Rh", "2i", 0.3636, 0.8481, 0.2259], ["Ga", "1a", 0, 0, 0], ["Ga", "1h", 0.5, 0.5, 0.5]], "relaxed_in": "r²SCAN", "starting_structure": "a calculated one from the Open Quantum Materials Database"}, "values": {"is_altermagnet": false, "largest_spin_moment_within_a_sphere_μB": 0.87, "best_other_order_less_best_altermagnet_meV_per_magnetic_atom": -8.7}, "ground_state": {"method": "r²SCAN", "program": "dft", "energy_above_hull_meV_per_atom": 26, "magnetic_order": "antiferromagnetic", "kind_of_order_is_decided_in_this_method": false}, "notes_on_the_results": {"notes": ["In the calculated order, spins are parallel out to 3.56 Å, and opposed in all of the Ce1–Ce1 pairs at 3.60 Å. That leaves out the Ce atoms with smaller moments. An element's sites are numbered as they come in the structure. The real crystal's pattern can be another.", "It isn't an altermagnet, since a translation takes one spin's atoms to the other's, which makes the two spins' bands the same at every k-point. Of the orders that were searched, the best altermagnet lies 8.7 meV per magnetic atom higher. That compares the best order of each sort on the structure and k-points of the search's rougher runs, and so leaves out what each gains by relaxing.", "The remaining notes are on the crystal's structure and ground state.", "The crystal's relaxation began in space group Cmce with 10 atoms in the primitive cell, and didn't keep that symmetry.", "The magnetic order is undecided, since the lowest states are too close to rank with confidence."]}}